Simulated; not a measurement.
{"title": "A matched pair for the selective deposition of Ru: Ru(EtCp)₂, with benzotriazole as the inhibitor, on Cu(111) and on SiOCH", "precursor": "Ru(EtCp)₂ [bis(ethylcyclopentadienyl)ruthenium]", "inhibitor": "benzotriazole", "co-reactant": "H₂ [hydrogen]", "series": ["Selective deposition: Ru(EtCp)₂ [bis(ethylcyclopentadienyl)ruthenium], after each inhibitor, on two surfaces. The first is bare Cu(111), and the second is methylated amorphous SiO₂ (a model of SiOCH), with 2.8 Si–CH₃ and 1.4 OH per nm²"], "method": "Plane-wave PAW DFT, on periodic slabs. Learned potentials quenched any glass and proposed the poses and paths, and r²SCAN+rVV10 refined the lowest, so it gives the structures, bond lengths and charges. The other functionals' energies are single points on those structures, with hybrids only where the slab has a gap. A lower pose or path may exist, and only a few sorts of first reaction were searched. On a layer those were up to three sorts at what is left of the surface, and one attack on the inhibitor.", "known_errors": "Such calculations failed our test of whether they predict a measured selectivity. A kinetic rule, which we fixed beforehand, turned their energies into a call of growth on one surface, on the other, or with no selectivity. It was right for 22 of 50 published cases (44%), where always saying “no selectivity” is right for 25. Of the 25 selective cases it got 6 and had 3 backwards, and it called 9 of the other 25 selective. Where all the functionals agreed it was right for 19 of 38. On 24 further cases it got 11, as does that same guess. This tests the slabs, the energies and that rule together, and says nothing of any one energy's accuracy. The simpler comparisons of rates that are given here weren't tested themselves, and neither they nor the methods' agreement should be read as a forecast of whether or where a film grows. Each surface is one small, ideal patch, which is taken to stay as it is. A rate is that of the most reactive site that was found, however scarce, so a face with few such sites can seem as reactive as one with many. Steps, grain boundaries, dirt, later reactions, the precursor's decomposition in the gas and the growth of nuclei are left out, so a ratio of first steps' rates isn't a film's selectivity. This method's transition states missed our check against measurements: r²SCAN+rVV10 put 18 of 19, mostly of small molecules on silicon and metals, lower against the gas than experiments do, and was off by 0.38 eV on average (76% of their mean size, or 3.7 decades in a rate at 250 °C), and rev-vdW-DF2 by 0.30 eV (59%). A second check judged r²SCAN+rVV10's mean errors by pass marks that we fixed beforehand. Its measurements are mostly of small molecules, and its desorptions mostly of weakly bound ones, near 200 K. The 55 free-energy barriers to desorption from metals were 22% off, mostly too high, which passes, but is no better than guessing one value for all (rev-vdW-DF2 was 30% off, mostly too low, and misses). Without Au and Ag r²SCAN+rVV10's error is 32%, which would miss. The 31 on bare oxides and graphite were 18% off, which passes (rev-vdW-DF2 was 29% off, and misses). The 20 prefactors of desorption were 1.5 decades off, mostly too high, which only just passes, but is no better than guessing one value for all. The 16 free-energy barriers to a first reaction on metals were 26% off, mostly too low, which misses (rev-vdW-DF2 was 26% off, mostly too low, and misses). The 14 free-energy barriers to a layer's decomposition on metals were 51% off, mostly too high, which misses, and is no better than guessing one value for all (rev-vdW-DF2 was 50% off, and misses). The worst was four times too high, in a perfect layer that left its fragments no free site, and 3 more layers gave no value. The 10 chances that a precursor reacts at a collision were 4.2 decades off, too high in 8, which misses, and is no better than guessing one value for all (rev-vdW-DF2 was 4.0 decades off, too high in 8, and misses). About half of those references are our estimates from the dose that saturates a face, whereas the calculation is for its best site. The 12 chances that H₂ or CH₄ reacts at a collision with a metal were 1.6 decades off, too high in 12, which passes (rev-vdW-DF2 was 1.0 decades off, too high in 10, and passes). The 43 full layers' densities were 27% off, which misses. On metals the outcome was right for 42 of 43 molecules that react on heating, and 18 of 27 that leave whole, which misses. Another 5 of its slowest cases hadn't ended. No rate was checked for a precursor of Mo, Ru or Hf, on a native oxide, or for any precursor on a layer. The SiOCH slab may not be in its lowest form. ", "definitions": "Energies are electronic ones, in eV, with no zero-point term. A binding energy, a top and a reaction energy count from the surface and the molecule apart, and are negative where they lie lower. A reaction's top is its highest saddle, or what stands in for one, and its products may lie higher still. Its barrier is that top above the whole molecule's bound state, as it's given. No barrier was searched between that state and the gas or a path's start, so the desorption barrier is taken as the binding's size. A reaction's values are those of the site where its path was followed, and its product may lie lower at another. A table of the fastest reaction's rates takes each method's own fastest at each temperature. But on a layer each reaction's way in from the gas was followed too, and gives the top where it's the harder step. A layer's loss counts from the intact layer, with any co-reactant apart. It's that of one of the better-held molecules, so a weaker one may go sooner, and the last ones later. A method that has no value for it is given r²SCAN+rVV10's in the fates. Those and the uptakes are a freshly dosed layer's, before any co-reactant. A star marks what is bound to the surface, and ·H a molecule or ligand that has taken up a hydrogen.", "rates": {"about": "Rates are by transition-state theory, from each named method's energies on r²SCAN+rVV10's structures, with a value for each temperature. The spread is the range of the methods' logarithms. rev-vdW-DF2 and optB88-vdW are close kin, so their agreement shows little. Gases are ideal, with their translation, rigid rotation, symmetry number and spin. Calculated vibrations are r²SCAN+rVV10's harmonic ones, of the whole molecule and of the surface's light atoms that it engages. A small imaginary one counts as real, and any under 50 cm⁻¹ is raised to that. Estimated vibrations come from a rule of ours, which turns a gas's rigid motions into soft vibrations and is fitted to calculated ones, so their prefactors are only typical ones. On 919 calculated states, most of them outside that fit, it misses the free energy's thermal part by 12% on average (about 13-fold in a rate at 280 °C), and by far more with bulky ligands, so it's shifted to match a like calculated state where there is one. For a bulky precursor that is bonded or reacting on an insulator's layer, that shift instead comes from fits of ours to how tightly its structure is held, made on about 4,000 calculated states. With each face left out in turn, they miss those states' thermal part by 5% on average (about threefold in a rate at 250 °C). They're less sure in the most crowded states, and at a top that is no saddle. On a conductor's layer the same fits are used, and are less sure, since they were made on insulators. They're corrected there by half of their mean miss on the clean face, for that precursor or else for others. Every site is taken to cover 0.2 nm², to match the calculated one, to ignore its neighbours and to trap each molecule that strikes it while it's empty. Desorption follows from that by detailed balance. “At once” marks a constant over kT/h, about 10¹³ s⁻¹, where this theory fails and no spread is given. A reaction's rate is how fast an unreacted site is converted for good, if that were its only reaction. A product can fall back until its by-product leaves, or until a further step uses it up, which is assumed to take a second. Only the time that a site spends unreacted is counted, so a rate can exceed that step's. A layer's group that leaves as a molecule counts as lost only once it's in the gas. An H atom that splits off an arriving molecule on a metal is assumed not to return. The rate includes the wait for a molecule, so it can't exceed the collisions, and methods that all reach that limit may still differ on the barrier. Tunnelling, other conformers and a weakly bound molecule's free gliding are left out, so the spread isn't the whole error. These are single steps on an ideal face, and not rates of growth.", "celsius": [150, 250, 350], "pressures_Pa": {"precursor": 10, "inhibitor": 100, "co-reactant": 100}}, "surfaces": {"Cu(111)": {"is": "bare Cu(111)", "work_function_eV": {"r²SCAN+rVV10": 4.93}}, "SiOCH": {"is": "methylated amorphous SiO₂ (a model of SiOCH), with 2.8 Si–CH₃ and 1.4 OH per nm²", "note": "This is one patch of 1.5 nm² of one glass, whose sites differ from each other and from other patches'. It has strained small rings, and hollows about 5 Å deep. Its methyls are all on top, where a real low-k film also has them inside, and often pores.", "slab's_band_edges_from_the_vacuum_eV": {"r²SCAN+rVV10": {"highest_filled": -7.73, "lowest_empty": -1.43}, "HSE06-D3(BJ)": {"highest_filled": -8.57, "lowest_empty": -1.24}}}}, "precursor_on_the_clean_surfaces": {"Cu(111)": {"cell": "0.88 nm², 64 atoms before the gas, 4×4 k-points and 510 eV", "whole_molecule": {"held_by": "no bond or hydrogen bond, going by distances", "shortest_distances_Å": {"its H to the face's Cu": 2.29}, "bader_charge_of_the_bound_molecule_e": -0.06, "binding_energy_eV": {"r²SCAN+rVV10": -1.11, "rev-vdW-DF2": -0.88, "optB88-vdW": -1.16, "spread": "0.28 eV (25%)"}, "vibrations": "calculated", "desorption": {"log10_prefactor_per_second_at_250_C": 16.8, "log10_rate_constant_per_second": {"r²SCAN+rVV10": [4.1, 6.6, 8.2], "rev-vdW-DF2": [6.8, 8.8, 10.0], "optB88-vdW": [3.6, 6.1, 7.8], "spread": [3.2, 2.7, 2.2]}}}, "fastest_reaction_by_r²SCAN+rVV10_at_250_C": {"equation": "Ru(EtCp)₂ → C₁₄H₁₇Ru* + H*, by C–H scission", "doubts": ["Some of these results are doubtful; see the notes after them."], "sort": "scission of one of its C–H bonds", "lengths_at_its_top_Å": {"C–H, parting": 1.61}, "bader_charge_of_the_gas's_atoms_at_its_end_e": -0.65, "reaction_energy_eV": {"r²SCAN+rVV10": -1.02, "rev-vdW-DF2": -0.47, "optB88-vdW": -0.62, "spread": "0.55 eV (54%)"}, "vibrations": "calculated and estimated", "log10_prefactor_per_second_at_250_C": 12.4, "notes_on_the_results": {"doubts": ["By r²SCAN+rVV10 at 250 °C its H could return within a second, so its rate holds only if that H is carried off.", "On its path the molecule comes near its periodic image, so the values include that contact."]}}, "other_reactions": [{"equation": "Ru(EtCp)₂ → Ru(EtCp)* + EtCp*", "doubts": ["Its top is the highest structure on the lowest way through all that DFT's search calculated, and may be no true saddle.", "Some of these results are doubtful; see the notes after them."], "r²SCAN+rVV10": {"reaction_energy_eV": -0.8}, "notes_on_the_results": {"doubts": ["At 250 °C its product mostly falls back.", "On its path the molecule comes near its periodic image, so the values include that contact."]}}]}, "SiOCH": {"cell": "1.45 nm², 109 atoms before the gas, 1×1 k-points and 540 eV", "whole_molecule": {"held_by": "no bond or hydrogen bond, going by distances", "shortest_distances_Å": {"its C to the face's H": 2.1}, "bader_charge_of_the_bound_molecule_e": 0.03, "binding_energy_eV": {"r²SCAN+rVV10": -0.84, "rev-vdW-DF2": -0.77, "optB88-vdW": -1.1, "HSE06-D3(BJ)": -0.97, "ωB97M-V": -0.9, "spread": "0.33 eV (39%)"}, "vibrations": "calculated", "desorption": {"log10_prefactor_per_second_at_250_C": 17.3, "log10_rate_constant_per_second": {"r²SCAN+rVV10": [8.6, 10.3, 11.4], "rev-vdW-DF2": [9.3, 10.9, 11.9], "optB88-vdW": [5.5, 7.8, 9.3], "HSE06-D3(BJ)": [7.0, 9.0, 10.3], "ωB97M-V": [7.8, 9.6, 10.8], "spread": [3.8, 3.1, 2.6]}}}, "fastest_reaction_by_r²SCAN+rVV10_at_250_C": {"equation": "O–H* + Ru(EtCp)₂ → O–Ru(EtCp)* + EtCpH", "doubts": ["Some of these results are doubtful; see the notes after them."], "sort": "exchange of its EtCp with the face's O–H", "lengths_at_its_top_Å": {"O–H, parting": 1.24, "H–C, forming": 1.35, "Ru–O, forming": 2.17}, "reaction_energy_with_the_by_product_in_the_gas_eV": {"r²SCAN+rVV10": 1.98, "rev-vdW-DF2": 1.89, "optB88-vdW": 1.57, "HSE06-D3(BJ)": 1.96, "ωB97M-V": 2.02, "spread": "0.45 eV (23%)"}, "desorption_barrier_of_the_by_product_eV": {"r²SCAN+rVV10": 1.73, "rev-vdW-DF2": 1.62, "optB88-vdW": 1.71, "HSE06-D3(BJ)": 1.57, "ωB97M-V": 1.57, "spread": "0.16 eV (9%)"}, "vibrations": "calculated", "log10_prefactor_per_second_at_250_C": 12.2, "notes_on_the_results": {"doubts": ["A stretch of its way has no located saddle, and a higher one may lie there."]}}}}, "inhibitor_on_the_clean_surfaces": {"Cu(111)": {"cell": "0.88 nm², 64 atoms before the gas, 4×4 k-points and 510 eV", "whole_molecule": {"held_by": "2 bonds between its N and the face's Cu", "shortest_distances_Å": {"its N to the face's Cu": 2.09}, "bader_charge_of_the_bound_molecule_e": -0.05, "binding_energy_eV": {"r²SCAN+rVV10": -1.11, "rev-vdW-DF2": -0.79, "optB88-vdW": -0.88, "spread": "0.32 eV (29%)"}, "vibrations": "calculated", "desorption": {"log10_prefactor_per_second_at_250_C": 17.4, "log10_rate_constant_per_second": {"r²SCAN+rVV10": [5.4, 7.7, 9.2], "rev-vdW-DF2": [9.1, 10.7, 11.8], "optB88-vdW": [8.2, 10.0, 11.1], "spread": [3.7, 3.0, 2.6]}}}, "fastest_reaction_by_r²SCAN+rVV10_at_250_C": {"equation": "benzotriazole → C₆H₄N₃* + H*, by N–H scission", "doubts": ["Some of these results are doubtful; see the notes after them."], "sort": "scission of its N–H bond", "lengths_at_its_top_Å": {"N–H, parting": 1.43}, "bader_charge_of_the_gas's_atoms_at_its_end_e": -0.9, "vibrations": "calculated", "log10_prefactor_per_second_at_250_C": 13.1, "notes_on_the_results": {"doubts": ["By r²SCAN+rVV10 at 250 °C its H could return within a second, so its rate holds only if that H is carried off."]}}, "other_reactions": [{"equation": "benzotriazole → C₆H₅N₃*, with its ring open", "notes_on_the_results": {"doubts": ["At 250 °C its product mostly falls back."]}}, {"equation": "benzotriazole → C₆H₄N₃* + H*, by C–H scission"}]}, "SiOCH": {"cell": "1.45 nm², 109 atoms before the gas, 1×1 k-points and 540 eV", "whole_molecule": {"held_by": "1 hydrogen bond between its N and the face's H and 1 hydrogen bond between its H and the face's O", "shortest_distances_Å": {"its N to the face's H": 1.69, "its H to the face's O": 1.96}, "bader_charge_of_the_bound_molecule_e": 0.05, "binding_energy_eV": {"r²SCAN+rVV10": -0.94, "rev-vdW-DF2": -0.9, "optB88-vdW": -1.05, "HSE06-D3(BJ)": -1.02, "ωB97M-V": -0.94, "spread": "0.15 eV (16%)"}, "vibrations": "calculated", "desorption": {"log10_prefactor_per_second_at_250_C": 17.7, "log10_rate_constant_per_second": {"r²SCAN+rVV10": [7.6, 9.6, 10.9], "rev-vdW-DF2": [8.1, 9.9, 11.2], "optB88-vdW": [6.3, 8.5, 10.0], "HSE06-D3(BJ)": [6.7, 8.8, 10.2], "ωB97M-V": [7.7, 9.6, 10.9], "spread": [1.8, 1.4, 1.2]}}}, "fastest_reaction_by_r²SCAN+rVV10_at_250_C": {"equation": "OH* + benzotriazole → C₆H₄N₃* + H₂O", "sort": "condensation of its N–H with the face's O–H group", "lengths_at_its_top_Å": {"N–H, parting": 1.44, "Si–O, parting": 1.81, "H–O, forming": 1.08, "Si–N, forming": 1.95}, "reaction_energy_with_the_by_product_in_the_gas_eV": {"r²SCAN+rVV10": 0.33, "rev-vdW-DF2": 0.31, "optB88-vdW": 0.18, "HSE06-D3(BJ)": 0.25, "ωB97M-V": 0.31, "spread": "0.15 eV (45%)"}, "desorption_barrier_of_the_by_product_eV": {"r²SCAN+rVV10": 0.31, "rev-vdW-DF2": 0.25, "optB88-vdW": 0.3, "HSE06-D3(BJ)": 0.26, "ωB97M-V": 0.28, "spread": "0.06 eV (19%)"}, "vibrations": "calculated", "log10_prefactor_per_second_at_250_C": 11.6}, "other_reactions": [{"equation": "benzotriazole → C₆H₄N₃* + H*, by N–H scission, opening one of the face's Si–O bonds", "notes_on_the_results": {"doubts": ["At 250 °C its product mostly falls back."]}}]}}, "inhibitor_layers": {"Cu(111)": {"form": "a layer of C₆H₄N₃ from benzotriazole, held by N–Cu bonds (benzotriazole → C₆H₄N₃* + ½ H₂)", "molecules_in_the_cell": 7, "molecules_per_nm2": 4.7, "height_Å": 6.9, "bonds_to_the_face": {"N–Cu": {"for_each_molecule": 2.4, "mean_Å": 2.02}}, "share_of_the_face_hidden_from_above": 0.97, "widest_opening_from_above_Å": 0.7, "widest_opening_with_one_missing_Å": 2.1, "energy_of_adding_the_first_eV": {"r²SCAN+rVV10": -1.03, "rev-vdW-DF2": -0.71, "optB88-vdW": -0.81, "spread": "0.32 eV (31%)"}}, "SiOCH": {"form": "a layer of C₆H₄N₃ from benzotriazole, held by N–Si bonds, in place of some of the face's OH (benzotriazole + OH* → C₆H₄N₃* + H₂O)", "doubts": ["Some of these results are doubtful; see the notes after them."], "molecules_in_the_cell": 1, "molecules_per_nm2": 0.7, "height_Å": 3.7, "bonds_to_the_face": {"N–Si": {"for_each_molecule": 1.0, "mean_Å": 1.77}}, "share_of_the_face_hidden_from_above": 0.22, "widest_opening_from_above_Å": 10.3, "face's_protons_left_in_the_cell": {"O–H": 1}, "energy_of_adding_the_first_eV": {"r²SCAN+rVV10": 0.33, "rev-vdW-DF2": 0.31, "optB88-vdW": 0.18, "HSE06-D3(BJ)": 0.25, "ωB97M-V": 0.31, "spread": "0.15 eV (45%)"}, "notes_on_the_results": {"doubts": ["By r²SCAN+rVV10 this form wouldn't be taken up in 100 s at 100 Pa and then stay for a second, between 100 and 300 °C, so the layer may not form.", "The layer that we call full hides 22% of the face, not counting the face's own groups, and has an opening 10.3 Å wide. Molecules in another form might fill that.", "At 200 °C, with the inhibitor at 100 Pa and what it gives off at 0.1 Pa, this layer's free energy is about 0.2 eV a cell above that of the clean face, by r²SCAN+rVV10 and a lone molecule's thermal terms. So it would fill only with more of the inhibitor, or less of that gas."]}}}, "precursor_on_a_full_layer": {"Cu(111)": {"cell": "1.48 nm², with 199 atoms in the slab and its layer, 2×2 k-points and a cutoff of 510 eV", "not_searched": ["The products of scission of one of its C–H bonds didn't keep their bonds as DFT relaxed them."], "whole_molecule": {"held_by": "no bond or hydrogen bond, going by distances", "shortest_distances_Å": {"its H to an inhibitor's H": 2.17}, "height_of_its_Ru_above_the_undisturbed_layer's_highest_heavy_atom_Å": 3.2, "bader_charge_of_the_bound_molecule_e": 0.0, "binding_energy_eV": {"r²SCAN+rVV10": -0.62, "rev-vdW-DF2": -0.53, "optB88-vdW": -0.76, "spread": "0.23 eV (37%)"}, "vibrations": "estimated", "desorption": {"log10_rate_constant_per_second": {"r²SCAN+rVV10": [12.2, "at once", "at once"], "rev-vdW-DF2": ["at once", "at once", "at once"], "optB88-vdW": [10.6, 12.0, 13.0]}}}}, "SiOCH": "It wasn't calculated, since this layer isn't shown to stay at any of these temperatures, by any of the methods."}, "precursor_on_a_layer_with_one_molecule_missing": {"Cu(111)": {"cell": "1.48 nm², with 186 atoms in the slab and its layer, 2×2 k-points and a cutoff of 510 eV", "not_searched": ["The products of scission of its Ru–EtCp bond didn't keep their bonds as DFT relaxed them.", "The products of an attack at the N that anchors the inhibitor, with a ligand going to the face's Cu didn't keep their bonds as DFT relaxed them."], "whole_molecule": {"held_by": "no bond or hydrogen bond, going by distances", "shortest_distances_Å": {"its Ru to an inhibitor's H": 3.04}, "height_of_its_Ru_above_the_undisturbed_layer's_highest_heavy_atom_Å": 2.7, "bader_charge_of_the_bound_molecule_e": 0.01, "binding_energy_eV": {"r²SCAN+rVV10": -0.69, "rev-vdW-DF2": -0.54, "optB88-vdW": -0.78, "spread": "0.24 eV (35%)"}, "vibrations": "estimated", "desorption": {"log10_prefactor_per_second_at_250_C": 18.2, "log10_rate_constant_per_second": {"r²SCAN+rVV10": [11.4, 12.7, "at once"], "rev-vdW-DF2": ["at once", "at once", "at once"], "optB88-vdW": [10.3, 11.8, 12.8]}}}, "fastest_reaction_by_r²SCAN+rVV10_at_250_C": {"equation": "Ru(EtCp)₂ → C₁₄H₁₇Ru* + H*, by C–H scission", "doubts": ["Some of these results are doubtful; see the notes after them."], "sort": "scission of one of its C–H bonds", "lengths_at_its_top_Å": {"C–H, parting": 1.74}, "reaction_energy_eV": {"r²SCAN+rVV10": 1.46, "rev-vdW-DF2": 1.75, "optB88-vdW": 1.39, "spread": "0.36 eV (25%)"}, "vibrations": "estimated", "log10_prefactor_per_second_at_250_C": 12.1, "notes_on_the_results": {"doubts": ["By r²SCAN+rVV10 at 250 °C its H could return within a second, so its rate holds only if that H is carried off.", "The search moved inhibitors by up to 1.8 Å across the face, and the energies include that. No barrier to those moves was calculated, so the layer may block more than this shows."]}}}, "SiOCH": "It wasn't calculated, since this layer isn't shown to stay at any of these temperatures, by any of the methods."}, "comparison": {"about": "These are calculated steps on ideal slabs, and no forecast of whether or where a film grows, even where the methods agree. A rule that we built on such steps called 22 of 50 published cases of selective deposition rightly (44%), where always saying “no selectivity” gets 25. What follows comes from the same states as the rates above. The precursor's uptake is how often an empty site gains it for at least a second. Where the bound molecule stays that long, every collision is assumed to count, less any that a calculated saddle before that state turns back. Otherwise it's the collisions times the chance of its likeliest reaction that leaves its central atom there. It has a range where a product can fall back or carry that atom off, or where the whole molecule, if it ignored its neighbours, would fill most sites but leaves within a second, as the further step that uses that state up takes a second or no time. Where r²SCAN+rVV10 has a by-product leave within that second, its calculated exit is the further step, and gives no range. By our own criterion the inhibitor stays where a lone molecule takes the layer's form within 100 s at 100 Pa, and then can't return to the gas within a second. A form that loses an H to a metal, or an acidic one to a bare metallic nitride's N or a metal's adsorbed O (whose hop to the metal is assumed), stays instead unless it's over 0.2 eV uphill in free energy, with that H adsorbed or gone as H₂ at 0.1 Pa, and always where we lack the H's energy. The layer is then taken to be complete, unless heat removes one of its molecules, or takes one over the top of a scission on a metal (other than a β hydrogen's), within a second, which may only thin it, and the precursor then has no rate. Nor has it where a form that wouldn't last crosses such a top, or loses one of two fragments other than H, sooner than it returns to the gas. Otherwise, where no form stays the surface is taken to be clean, though a few molecules may still break there, and where only another form does, whose layer wasn't calculated, the precursor has no rate. A layer is full by our own cut-off on what a further molecule gains, and a missing molecule's site is as it was before the inhibitor came. Further bonds, cross-links and reactions of a molecule's leftover ligands are left out, and only a few sorts of loss were searched. A form that has given off a by-product is assumed not to return, though on a hydroxylated oxide it might, by taking a neighbouring OH's proton.", "the_inhibitor's_fate": {"Cu(111)": {"note": "These leave out its decomposition, which has no calculated rate.", "r²SCAN+rVV10": ["stays unless it decomposes", "stays unless it decomposes", "stays unless it decomposes"], "rev-vdW-DF2": ["stays unless it decomposes", "stays unless it decomposes", "stays unless it decomposes"], "optB88-vdW": ["stays unless it decomposes", "stays unless it decomposes", "stays unless it decomposes"]}, "SiOCH": {"r²SCAN+rVV10": ["reacts too slowly to stay", "reacts too slowly to stay", "reacts too slowly to stay"], "rev-vdW-DF2": ["reacts too slowly to stay", "reacts too slowly to stay", "reacts too slowly to stay"], "optB88-vdW": ["reacts too slowly to stay", "reacts too slowly to stay", "reacts too slowly to stay"], "HSE06-D3(BJ)": ["reacts too slowly to stay", "reacts too slowly to stay", "reacts too slowly to stay"], "ωB97M-V": ["reacts too slowly to stay", "reacts too slowly to stay", "reacts too slowly to stay"]}}, "log10_of_the_precursor's_uptake_on_Cu(111)_over_that_on_SiOCH": {"without the inhibitor": {"r²SCAN+rVV10": ["16.4 to 22.8", 15.8, 12.6], "rev-vdW-DF2": ["12.1 to 15.0", 11.2, 8.9], "optB88-vdW": ["9.4 to 18.1", 9.8, 7.6], "spread": [7.8, 6.0, 5.0]}}, "at_250_C": {"the inhibitor": "By r²SCAN+rVV10, on Cu(111) the inhibitor stays unless it decomposes, and on SiOCH it reacts too slowly to stay. On Cu(111) the layer's form lasts only if the H that it loses is carried off. On Cu(111) no rate is given for the layer's loss by heat or H₂.", "without the inhibitor": "By r²SCAN+rVV10, on Cu(111) the precursor is taken up by reacting (Ru(EtCp)₂ → C₁₄H₁₇Ru* + H*, by C–H scission), at about 10^1 s⁻¹. On Cu(111) that holds only if the H that it loses doesn't return. On SiOCH the precursor is taken up by reacting (O–H* + Ru(EtCp)₂ → O–Ru(EtCp)* + EtCpH), at under 10^-10 s⁻¹. On SiOCH part of that reaction's way has no calculated top, so the rate may be too high. Its calculated uptake is at least tenfold faster on Cu(111) by all 3 methods."}}, "run_times": {"about": "Measured hours of all the calculations that this pair draws on, most of which other records share. A card is a GPU.", "programs": ["dft", "dft", "PET-MAD-S 1.6.0", "dft-python", "simple-dftd3 1.7"], "r²SCAN+rVV10": {"core_hours": 1442.16, "card_hours": 0.04}, "rev-vdW-DF2": {"core_hours": 166.47}, "optB88-vdW": {"core_hours": 195.52}, "HSE06-D3(BJ)": {"core_hours": 0.33, "card_hours": 0.09}, "ωB97M-V": {"core_hours": 1.08, "card_hours": 0.21}, "searches, and other runs": {"core_hours": 589.48, "card_hours": 0.26}}}